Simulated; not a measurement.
{"material": "Cmcm CrB(111) on P6/mmm YSi₂(10-10)", "family": "joints between two conductors", "design": {"substrate": "YSi2 P6/mmm", "film": "CrB", "fit": 1}, "method": "One abrupt interface between two stoichiometric slabs in vacuum, at 0 K, with the film strained to the substrate. Indices are on the axes of each space group's standard setting. Each crystal was relaxed beforehand in r²SCAN+rVV10 in VASP. The learned potential PET-MAD ranked its faces and endings, and with D3 chose the arrangement, and but for magnetic metals and some other magnets set the film's thinning and inner displacements and each slab's far face, which DFT holds as they are. r²SCAN+rVV10 in our DFT code (PAW, 480 eV, dipole correction) relaxed up to 6 Å on each side of the interface, and the same atoms of each slab alone, for up to three pairs of endings. The values are those of the pair with the highest work of separation less the cost of its two cuts, which is the potential's less what the bare slabs gain in DFT.", "check_against_measurements": {"summary": "The works were compared with published values for 30 pairs. The 6 pairs of solid elements, whose values rest on estimated surface energies, were 0.27 J/m² off (root mean square), but the 24 of a metal on a carbide, nitride or boride, mostly measured as liquid drops and then raised by 28% (the median by which the solid metals' calculated surface energies exceed their liquids' measured surface tensions), were 1.3 J/m² too high on average, and their differences hardly beat predicting none (1.15 against 1.26 J/m²). The work functions of 41 faces, nearly all of elements, were 0.31 eV off, and 0.11 eV too low on average. Works between other compounds, and the distance, are unchecked. About a fifth of the library was added after this comparison: most of its magnets, ordered alloys and semimetals, every crystal of over 24 atoms, and those with Pr, Nd or a noble gas.", "properties": {"work of separation": {"bar": "missed, with an error in a change of 1.18 J/m², against a bar of 0.45 and 1.44 for predicting no change", "least_change_taken_as_resolved": "1.45 J/m²"}, "contact potential": {"bar": "missed, with an error in a change of 0.41 eV, against a bar of 0.30 and 0.82 for predicting no change", "least_change_taken_as_resolved": "0.45 eV"}}}, "warnings": ["Nothing tests how far the two crystals would react in time, or whether this interface could be grown. Other faces, endings or oxygen contents can give very different values."], "caution": "Some of these results are doubtful; see the notes after them.", "substrate": {"formula": "YSi2", "space_group": "P6/mmm", "lattice_lengths_A": [4.067, 4.067, 3.975], "face": "(10-10)", "cells_in_the_ending": 1, "outer_planes_before_relaxing": "Si, Y at 1.2 Å, Si at 2.3 Å", "on_the_relaxed_bare_face": "each element's outermost atom lies at a depth of 0.0 Å for Si and 1.1 Å for Y", "bare_work_function_eV": 4.56}, "film": {"formula": "CrB", "space_group": "Cmcm", "lattice_lengths_A": [2.905, 7.79, 2.899], "face": "(111)", "cells_in_the_ending": 1, "outer_planes_before_relaxing": "CrB, CrB at 0.7 Å, CrB at 2.1 Å, CrB at 2.6 Å", "on_the_relaxed_bare_face": "each element's outermost atom lies at a depth of 0.0 Å for B and 0.3 Å for Cr", "note": "The lattice lengths are the unstrained crystal's, and the bare levels the strained film's.", "bare_work_function_eV": 5.12}, "fit": "4 cells of CrB(111) on 4 of YSi₂(10-10), with [10-1] along [1-210], in 64.7 Å² and 144 atoms; the film is strained by −0.9% and −1.3% in the plane and +0.6% along its normal", "values": {"work_of_separation_J_per_m2": 3.0, "shortest_distance_across_A": 1.99, "contact_potential_eV": 0.56}, "standard_errors": {}, "definitions": {"work_of_separation_J_per_m2": "The energy to part the interface into two relaxed slabs, with the film still strained.", "shortest_distance_across_A": "The shortest distance between an atom of the substrate and one of the film.", "contact_potential_eV": "The film's work function less the substrate's, on the bare faces that join."}, "search": ["the learned potential PET-MAD, with D3's dispersion, relaxed 32 placings, and has a work of separation of 3.32 J/m² for this one", "YSi₂ ends, before relaxing and in one cell of its face, in Si, Y at 1.2 Å, Si at 2.3 Å", "CrB ends, before relaxing and in one cell of its face, in CrB, CrB at 0.7 Å, CrB at 2.1 Å, CrB at 2.6 Å"], "other_endings": [], "bonding": "shortest distance across 1.99 Å (B–Si, the film's atom first); contacts within 1.17 times their covalent radii and 0.7 Å of both atoms' shortest: B–Si 10.8 per nm² at 1.99–2.27 Å, Cr–Si 18.6 per nm² at 2.42–2.69 Å, B–Y 3.1 per nm² at 2.66–2.79 Å, Cr–Y 1.5 per nm² at 3.09 Å", "structure": {"cell_A": [[0.0, 4.067, 0.0], [-15.901, 0.0, 0.0], [0.0, 0.0, 38.4]], "symbols": "Si Y Si Si Y Si Si Y Si Si Y Si Si Y Si Si Y Si Si Y Si Si Y Si Si Y Si Si Y Si Si Y Si Si Y Si Si Y Si Si Y Si Si Y Si Si Y Si B Cr Cr B B Cr Cr B B Cr Cr B B Cr Cr B B Cr Cr B B Cr Cr B B Cr Cr B B Cr Cr B B Cr Cr B B Cr Cr B B Cr Cr B B Cr Cr B B Cr Cr B B Cr Cr B B Cr Cr B B Cr Cr B B Cr Cr B B Cr Cr B B Cr Cr B B Cr Cr B B Cr Cr B B Cr Cr B B Cr Cr B B Cr Cr B", "substrate_atoms": 48, "positions_from_the_learned_potential_A": [[-9.94, 4.06, 6.77], [-11.93, 2.03, 7.86], [-9.94, 4.06, 9.05], [-9.94, 2.03, 10.25], [-11.93, 4.07, 11.45], [-9.94, 2.03, 12.57], [-9.94, 4.07, 13.74], [-11.93, 2.02, 14.89], [-9.86, 0.04, 16.05], [-9.87, 2.09, 17.37], [-11.93, 3.99, 18.06], [-9.89, 3.37, 19.86], [-5.96, 4.06, 6.77], [-7.95, 2.03, 7.86], [-5.96, 4.06, 9.05], [-5.96, 2.03, 10.25], [-7.95, 4.07, 11.45], [-5.96, 2.03, 12.57], [-5.96, 4.07, 13.74], [-7.91, 2.07, 14.92], [-5.9, 0.11, 16.08], [-5.89, 2.17, 17.31], [-7.82, 0.27, 18.3], [-5.95, 2.4, 19.76], [-1.99, 4.06, 6.77], [-3.97, 2.03, 7.86], [-1.99, 4.06, 9.05], [-1.99, 2.03, 10.25], [-3.98, 4.07, 11.45], [-1.99, 2.03, 12.57], [-1.99, 4.07, 13.74], [-3.97, 2.06, 14.88], [-2.03, 4.04, 16.09], [-2.06, 2.0, 17.32], [-3.98, 0.09, 18.43], [-1.93, 1.66, 19.75], [-13.91, 4.06, 6.77], [-15.9, 2.03, 7.86], [-13.91, 4.06, 9.05], [-13.91, 2.03, 10.25], [-0.0, 4.07, 11.45], [-13.91, 2.03, 12.57], [-13.91, 4.07, 13.74], [-0.04, 2.01, 14.91], [-14.01, 3.99, 16.05], [-13.98, 1.93, 17.38], [-0.11, 3.86, 18.35], [-13.85, 0.74, 19.85], [-11.35, 2.38, 31.63], [-10.81, 0.31, 31.31], [-13.26, 3.37, 31.02], [-12.62, 1.34, 31.14], [-11.97, 0.37, 29.65], [-11.35, 2.38, 29.46], [-13.78, 1.37, 29.12], [-13.18, 3.4, 28.93], [-12.46, 2.38, 27.67], [-11.87, 0.35, 27.52], [-14.29, 3.4, 27.11], [-13.7, 1.36, 26.95], [-12.98, 0.35, 25.69], [-12.39, 2.39, 25.53], [-10.83, 0.35, 25.13], [-14.22, 3.41, 24.97], [-13.5, 2.4, 23.72], [-12.9, 0.36, 23.58], [-11.36, 2.38, 23.17], [-10.76, 0.35, 23.02], [-14.02, 0.35, 21.82], [-13.39, 2.41, 21.62], [-11.86, 0.34, 21.24], [-11.31, 2.35, 20.97], [-7.37, 1.37, 31.63], [-6.83, 3.36, 31.31], [-9.29, 2.35, 31.02], [-8.65, 0.33, 31.14], [-7.99, 3.42, 29.65], [-7.37, 1.36, 29.46], [-9.81, 0.35, 29.12], [-9.2, 2.38, 28.93], [-8.49, 1.37, 27.67], [-7.89, 3.4, 27.52], [-10.32, 2.38, 27.11], [-9.72, 0.35, 26.95], [-9.0, 3.4, 25.69], [-8.41, 1.37, 25.53], [-6.85, 3.4, 25.12], [-10.24, 2.38, 24.97], [-9.51, 1.37, 23.7], [-8.91, 3.39, 23.58], [-7.37, 1.34, 23.14], [-6.77, 3.39, 22.99], [-10.06, 3.37, 21.84], [-9.44, 1.35, 21.56], [-7.89, 3.37, 21.22], [-7.34, 1.32, 20.95], [-3.4, 0.35, 31.63], [-2.86, 2.34, 31.31], [-5.31, 1.34, 31.02], [-4.67, 3.38, 31.14], [-4.02, 2.4, 29.65], [-3.4, 0.34, 29.46], [-5.83, 3.4, 29.12], [-5.23, 1.36, 28.93], [-4.51, 0.35, 27.67], [-3.92, 2.38, 27.52], [-6.34, 1.36, 27.11], [-5.75, 3.4, 26.95], [-5.03, 2.39, 25.69], [-4.44, 0.36, 25.53], [-2.88, 2.39, 25.12], [-6.26, 1.36, 24.96], [-5.53, 0.35, 23.68], [-4.94, 2.38, 23.55], [-3.4, 0.35, 23.13], [-2.81, 2.4, 22.98], [-6.08, 2.34, 21.79], [-5.45, 0.32, 21.51], [-3.9, 2.4, 21.16], [-3.33, 0.36, 20.98], [-15.32, 3.4, 31.63], [-14.78, 1.33, 31.31], [-1.34, 0.32, 31.02], [-0.69, 2.36, 31.14], [-0.04, 1.39, 29.65], [-15.32, 3.39, 29.46], [-1.86, 2.39, 29.12], [-1.25, 0.35, 28.93], [-0.54, 3.4, 27.67], [-15.84, 1.37, 27.52], [-2.36, 0.35, 27.11], [-1.77, 2.38, 26.95], [-1.05, 1.37, 25.69], [-0.46, 3.41, 25.53], [-14.81, 1.38, 25.13], [-2.29, 0.36, 24.96], [-1.57, 3.42, 23.69], [-0.98, 1.38, 23.55], [-15.33, 3.42, 23.15], [-14.75, 1.39, 23.01], [-2.09, 1.36, 21.78], [-1.46, 3.42, 21.55], [-15.82, 1.44, 21.18], [-15.24, 3.46, 20.97]], "relaxed_positions_A": [[-9.94, 4.06, 6.77], [-11.93, 2.03, 7.86], [-9.94, 4.06, 9.05], [-9.94, 2.03, 10.25], [-11.93, 4.07, 11.45], [-9.94, 2.03, 12.57], [-9.94, 4.07, 13.74], [-11.93, 2.02, 14.85], [-9.87, 0.04, 16.04], [-9.88, 2.1, 17.42], [-11.94, 4.0, 18.08], [-9.9, 3.34, 19.86], [-5.96, 4.06, 6.77], [-7.95, 2.03, 7.86], [-5.96, 4.06, 9.05], [-5.96, 2.03, 10.25], [-7.95, 4.07, 11.45], [-5.96, 2.03, 12.57], [-5.96, 4.07, 13.74], [-7.9, 2.07, 14.87], [-5.9, 0.11, 16.05], [-5.9, 2.19, 17.34], [-7.79, 0.28, 18.31], [-5.94, 2.4, 19.76], [-1.99, 4.06, 6.77], [-3.97, 2.03, 7.86], [-1.99, 4.06, 9.05], [-1.99, 2.03, 10.25], [-3.98, 4.07, 11.45], [-1.99, 2.03, 12.57], [-1.99, 4.07, 13.74], [-3.97, 2.07, 14.86], [-2.03, 4.06, 16.06], [-2.06, 2.01, 17.34], [-3.99, 0.1, 18.41], [-1.94, 1.66, 19.76], [-13.91, 4.06, 6.77], [-15.9, 2.03, 7.86], [-13.91, 4.06, 9.05], [-13.91, 2.03, 10.25], [-0.0, 4.07, 11.45], [-13.91, 2.03, 12.57], [-13.91, 4.07, 13.74], [-0.04, 2.02, 14.86], [-13.99, 4.0, 16.04], [-13.98, 1.93, 17.42], [-0.12, 3.87, 18.34], [-13.87, 0.81, 19.85], [-11.36, 2.38, 31.67], [-10.82, 0.31, 31.36], [-13.27, 3.37, 31.06], [-12.63, 1.34, 31.19], [-11.98, 0.37, 29.7], [-11.36, 2.37, 29.51], [-13.79, 1.37, 29.17], [-13.19, 3.39, 28.98], [-12.47, 2.38, 27.72], [-11.88, 0.35, 27.56], [-14.3, 3.39, 27.16], [-13.71, 1.36, 27.0], [-12.99, 0.35, 25.74], [-12.4, 2.39, 25.58], [-10.83, 0.34, 25.16], [-14.22, 3.4, 25.0], [-13.5, 2.4, 23.74], [-12.9, 0.36, 23.61], [-11.35, 2.38, 23.19], [-10.76, 0.35, 23.04], [-14.02, 0.34, 21.82], [-13.41, 2.4, 21.63], [-11.87, 0.34, 21.26], [-11.33, 2.35, 20.97], [-7.38, 1.37, 31.67], [-6.84, 3.36, 31.36], [-9.3, 2.35, 31.06], [-8.65, 0.32, 31.19], [-8.0, 3.42, 29.7], [-7.38, 1.36, 29.51], [-9.82, 0.35, 29.17], [-9.21, 2.38, 28.98], [-8.5, 1.36, 27.72], [-7.9, 3.4, 27.56], [-10.32, 2.38, 27.16], [-9.73, 0.35, 27.0], [-9.01, 3.4, 25.74], [-8.42, 1.37, 25.58], [-6.86, 3.39, 25.14], [-10.24, 2.38, 25.0], [-9.51, 1.37, 23.72], [-8.92, 3.39, 23.61], [-7.37, 1.35, 23.16], [-6.77, 3.39, 23.01], [-10.07, 3.36, 21.85], [-9.46, 1.34, 21.56], [-7.9, 3.36, 21.24], [-7.34, 1.31, 20.96], [-3.41, 0.35, 31.67], [-2.87, 2.34, 31.36], [-5.32, 1.33, 31.06], [-4.68, 3.37, 31.19], [-4.03, 2.4, 29.7], [-3.41, 0.34, 29.51], [-5.84, 3.4, 29.17], [-5.24, 1.36, 28.98], [-4.52, 0.35, 27.72], [-3.92, 2.38, 27.56], [-6.35, 1.36, 27.16], [-5.76, 3.4, 27.0], [-5.04, 2.38, 25.74], [-4.45, 0.35, 25.58], [-2.88, 2.38, 25.14], [-6.26, 1.36, 24.99], [-5.54, 0.35, 23.71], [-4.94, 2.38, 23.59], [-3.4, 0.36, 23.15], [-2.81, 2.39, 23.0], [-6.08, 2.34, 21.79], [-5.48, 0.32, 21.5], [-3.91, 2.38, 21.18], [-3.33, 0.35, 20.98], [-15.33, 3.4, 31.67], [-14.79, 1.32, 31.36], [-1.35, 0.32, 31.06], [-0.7, 2.36, 31.19], [-0.05, 1.38, 29.7], [-15.33, 3.39, 29.51], [-1.87, 2.38, 29.17], [-1.26, 0.34, 28.98], [-0.55, 3.4, 27.72], [-15.85, 1.36, 27.56], [-2.37, 0.34, 27.16], [-1.78, 2.38, 27.0], [-1.06, 1.37, 25.74], [-0.47, 3.4, 25.58], [-14.81, 1.37, 25.16], [-2.29, 0.35, 24.99], [-1.57, 3.41, 23.71], [-0.98, 1.38, 23.59], [-15.33, 3.43, 23.18], [-14.75, 1.39, 23.03], [-2.09, 1.35, 21.79], [-1.48, 3.41, 21.55], [-15.83, 1.43, 21.2], [-15.25, 3.44, 20.98]], "largest_force_eV_per_A": 0.033}, "notes_on_the_results": {"warnings": ["The joined cell has rearranged, moving an atom of Si in YSi₂ by 1.3 Å, and another search could end elsewhere."]}, "run_times": ["structure search with the learned potential PET-MAD and D3 (144 atoms): 232 s on 16 vCPUs (AMD EPYC).", "r²SCAN+rVV10 relaxation of a slab in our DFT code, 3 runs (48 to 144 atoms): 51 to 334 s each on 16 vCPUs (AMD EPYC, Intel Xeon).", "r²SCAN+rVV10 single point of a slab in our DFT code, 3 runs (48 to 144 atoms): 44 to 298 s each on 16 vCPUs (Intel Xeon)."]}